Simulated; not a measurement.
{"formula": "Hf6CN", "space_group": "P-31c", "property": "relaxed structure and formation energy", "method": {"name": "r²SCAN", "program": "dft", "known_error": "On alloys and other crystals with few anions or none in our tests, it missed measured formation enthalpies by 0.05 eV per atom and volumes by 1.5% on average. Its competing phases and elements may have used any of our builds. Put on one zero, their energies agreed within 0.13 meV per atom in nine of ten, but about one magnetic run in fifty ended in another state."}, "notes": ["A learned potential took the relaxation's first steps, and DFT finished it. No distortion of lower symmetry was looked for, except any that an order of spins or orbitals brings, so the crystal may be unstable against one.", "The values with spin–orbit coupling rest on a further run, with no atom moved. All the others leave it out.", "The hull is built from a list of measured and predicted phases of these elements, in the same method. Most of those were relaxed by a learned potential and then loosely by DFT, which in a few left the potential's cell as it was.", "In our tests the cohesive energies of 22 transition metals missed by 0.4 eV per atom on average, and a compound carries its elements' errors in proportion.", "The states at the Fermi level are averaged over about 0.1 eV.", "The formation energy is relative to hcp Hf, graphite and N₂ molecules.", "Our list of phases has no other structure of this formula, so none was compared."], "structure": {"cell": {"a": 5.606, "c": 10.436}, "sites": [["Hf", "12i", 0.0119, 0.3327, 0.124], ["C", "2c", "1/3", "2/3", 0.25], ["N", "2b", 0, 0, 0]], "relaxed_in": "r²SCAN", "before_relaxation": {"source": "a calculated one from the Alexandria database", "space_group": "P-31c", "cell": {"a": 5.615, "c": 10.475}, "sites": [["Hf", "12i", 0.0122, 0.3331, 0.1238], ["C", "2c", "1/3", "2/3", 0.25], ["N", "2b", 0, 0, 0]]}}, "values": {"formation_energy_eV_per_atom": -0.76, "energy_above_hull_meV_per_atom": 61, "cohesive_energy_eV_per_atom": 7.08, "band_gap_eV": 0.0, "states_at_fermi_level_per_eV_per_atom": 0.68, "unenhanced_sommerfeld_coefficient_mJ_per_K2_per_mol_of_atoms": 1.59, "density_g_per_cm3": 12.83, "volume_Å3_per_atom": 17.75, "magnetic_order": "none", "formation_energy_with_spin_orbit_eV_per_atom": -0.762, "band_gap_with_spin_orbit_eV": 0.0, "states_at_fermi_level_with_spin_orbit_per_eV_per_atom": 0.68, "dimensions_of_bonding": 3, "is_polar": false, "nearest_neighbours_Å": {"Hf–N": 2.24, "Hf–C": 2.26}, "neighbours": {"Hf": "1 N at 2.24 Å, 1 C at 2.26 Å (N–Hf–C 135°) and 12 Hf at 3.15 to 3.36 Å", "C": "6 Hf at 2.26 Å [CHf₆ octahedron]", "N": "6 Hf at 2.24 Å [NHf₆ octahedron]"}, "lowest_mixture_of_other_formulas": [{"formula": "Hf6N", "space_group": "P-31c", "share_of_atoms": 0.438, "formation_energy_eV_per_atom": -0.611, "structure_is_from": "OQMD"}, {"formula": "Hf3C2", "space_group": "Fddd", "share_of_atoms": 0.312, "formation_energy_eV_per_atom": -0.929, "structure_is_from": "Alexandria"}, {"formula": "Hf3N", "space_group": "P6_322", "share_of_atoms": 0.25, "formation_energy_eV_per_atom": -1.051, "structure_is_from": "Alexandria"}], "energy_above_that_mixture_meV_per_atom": 61}, "notes_on_the_results": {"notes": ["No lower state came from starting with parallel spins."]}, "run_times": {"relaxation_and_ground_state": ["The learned potential PET-MAD, first guess at the structure, which DFT may not use (16 atoms): 12 s on 4 vCPUs (AMD EPYC).", "r²SCAN single point, 5 runs (16 atoms): from 19 s (48 k-points, spin-polarised) to 72 s (150 k-points, spin-polarised, light settings) on 4 vCPUs, summing to 2.8 min.", "r²SCAN relaxation (16 atoms, 196 k-points, 5 steps): 2.3 min on 4 vCPUs (AMD EPYC 7R43).", "r²SCAN single point with band energies (16 atoms, 196 k-points, bands at 123 k-points): 89 s on 4 vCPUs (Intel Xeon).", "r²SCAN single point with density of states (16 atoms, 75 k-points, 600-point k-mesh for the density of states): 16 s on 4 vCPUs (AMD EPYC 9R05).", "r²SCAN+SOC single point with density of states (16 atoms, 75 k-points, 600-point k-mesh for the density of states): 94 s on 4 vCPUs (AMD EPYC 9R45).", "Together these used 35 vCPU-minutes."]}}